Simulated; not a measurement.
{"formula": "KCuZrS3", "space_group": "Cmcm", "property": "self-trapping of a carrier as a small polaron", "of": {"carrier": "electron"}, "method": {"name": "r²SCAN supercell at one k-point, searched from several distortions in PBEsol, with the carrier's self-interaction avoided by taking its energy from an orbital of the distorted, neutral cell and its forces from a run with a twentieth of it, and corrected for the cell's size", "program": "VASP 6.6.1, with our DFT code for the permittivities, and pydefect 0.10.1 for the correction", "known_error": "In 34 cases in oxides and halides, of which only three were free holes, it agreed with measurement on whether a carrier traps itself."}, "notes": ["A starting distortion around a single atom was calculated for Zr, and for no other element.", "Only a few of the crystal's bonds and sites were distorted, so a trap elsewhere isn't ruled out.", "The remaining notes are on the crystal's structure and ground state.", "r²SCAN puts Cu's and Ag's filled d levels too high, so such a compound's gap is typically 0.6 to 1.1 eV too narrow, and can close."], "caution": "Some of these results are doubtful; see the notes after them.", "values": {"trapping_energy_eV": 0.0}, "structure": {"cell": {"a": 3.753, "b": 14.108, "c": 9.807}, "sites": [["K", "4c", 0, 0.2557, 0.25], ["Cu", "4c", 0, 0.5342, 0.25], ["Zr", "4a", 0, 0, 0], ["S", "4c", 0, 0.9368, 0.25], ["S", "8f", 0, 0.379, 0.5544]], "relaxed_in": "r²SCAN", "starting_structure": "a calculated one from the Materials Project"}, "ground_state": {"method": "r²SCAN", "program": "our DFT code", "energy_above_hull_meV_per_atom": 0, "magnetic_order": "none"}, "notes_on_the_results": {"notes": ["The supercell has 60 atoms, and its images lie 9.8 Å apart. In that cell, at one mean-value k-point, away from Γ, VASP relaxed two starting distortions with PBEsol, in which none bound the electron, and then the likeliest of them with r²SCAN. In r²SCAN, at that k-point, the undistorted cell's lowest empty orbital is 78% on Zr, 12% on S and 8% on Cu, counting only what lies within spheres about the atoms, which would miss much of it if it is s-like.", "No self-trapped electron was found. Held on and around one Zr (one with 6 S neighbours), it costs 0.09 eV more than a free electron at the conduction-band bottom, and is on the verge of spreading out. So the trapping energy is given as 0, though that cost is within this method's error. A large polaron, wider than the cell, isn't ruled out."]}, "run_times": {"this_property": ["Our DFT code, r²SCAN single point (12 atoms, 48 k-points): 14 s on 4 vCPUs (Intel Xeon Platinum 8375C).", "Our DFT code, r²SCAN DFPT Γ-point phonons, permittivity and Born charges with their ground state (12 atoms, 120 k-points, 675-point k-mesh for the density and further k-points of its own for the field's response): 2.8 min on 16 vCPUs (AMD EPYC).", "pydefect, finite-size charge corrections, 2 runs: 3 to 6 s each on 4 vCPUs (Intel Xeon)."]}}